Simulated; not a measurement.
{"formula": "AgGaP2Se6", "space_group": "P-31c", "property": "point defect", "of": {"defect": "O on Se's site"}, "method": {"name": "DD-RSH-CAM supercell at one k-point, with the atoms held where r²SCAN+rVV10 left them after a search in PBEsol, and corrected for its size", "program": "VASP 6.6.1, with our DFT code for the band gap and the permittivities, and pydefect 0.10.1 for the correction"}, "notes": ["Charges from +2 to −2 were calculated, in a supercell of 60 atoms whose images lie 11.0 Å apart. There, at one mean-value k-point, away from Γ, VASP relaxed 16 defect structures with PBEsol, and then, with r²SCAN+rVV10, the best at each charge that the defect held. A relaxation stops, often at its first step in the second functional, once it is predicted to gain under 4 meV more in the first or 8 meV in the second, and that gain is counted. One that runs out of steps may have up to 50 meV left. The size correction (after Kumagai and Oba) uses a static permittivity of 6.4 to 18.6 by axis.", "VASP then ran DD-RSH-CAM on four of the defect's structures and on the perfect cell, with the atoms held. Those are the states that were stable in r²SCAN or might become so, and the hybrid hasn't tested any other charge. The valence-band top is the perfect cell's highest level, moved by r²SCAN's step from its k-point to the true top, and the gap of 1.6 eV is DD-RSH-CAM's by our DFT code. DD-RSH-CAM's share of exact exchange falls from 100% at short range to 12% at long range, which is the inverse of the crystal's electronic permittivity, and is half way between at 0.4 Å.", "An electron that might trap itself beside it wasn't sought. Only the nearest neighbours are listed, so longer bonds may be left out.", "The remaining notes are on the crystal's structure and ground state.", "A real form can lie above another if it is made at high pressure or temperature. DFT can also misrank two forms, as r²SCAN puts rutile above anatase, and hcp Co above bcc.", "r²SCAN+rVV10 puts Cu's and Ag's filled d levels too high, so such a compound's gap is typically 0.6 to 1.1 eV too narrow, and can close."], "caution": "Some of these results are doubtful; see the notes after them.", "values": {"host_band_gap_eV": 1.65, "stable_charges": [0], "transition_levels": []}, "structure": {"cell": {"a": 6.372, "c": 13.404}, "sites": [["Ag", "2c", "1/3", "2/3", 0.25], ["Ga", "2a", 0, 0, 0.25], ["P", "4f", "1/3", "2/3", 0.6665], ["Se", "12i", 0.0171, 0.32, 0.6222]], "relaxed_in": "r²SCAN+rVV10", "starting_structure": "a measured one from the Crystallography Open Database"}, "ground_state": {"method": "r²SCAN+rVV10", "program": "our DFT code", "energy_above_hull_meV_per_atom": 6, "magnetic_order": "none"}, "notes_on_the_results": {"notes": ["The defect is neutral at every Fermi level, with no level found in the gap. No positive state was found to be stable in the gap. No negative state was found to be stable in the gap (though the crossing (0/−1) lies only 0.43 eV inside the conduction band).", "Counting from the valence-band top, the study from r²SCAN+rVV10's energies, in HSE06's gap of 1.4 eV, has (+1/0) at 0.11 eV. That puts (+1/0) 1.25 eV below HSE06's conduction-band bottom. That study's energy at a charge of +1 isn't plain r²SCAN's, whose self-interaction tends to spread a carrier. The trapped hole's energy is taken from its orbital, as calculated in the same structure without that carrier.", "At a charge of 0, it has 1 P at 1.54 Å and 1 Ga at 2.08 Å, where Se had 1 P at 2.20 Å and 1 Ga at 2.62 Å, and lies 0.6 Å off the site.", "In DD-RSH-CAM some of the charge is in a band at a charge of +1, so that state is left out.", "At a charge of −1, DD-RSH-CAM leaves a force of 1.3 eV/Å, net of any in the perfect cell, on an atom of a localised state that misses being stable by 0.43 eV, so that state might gain up to some tenths of an eV by relaxing.", "These further numbers aren't settled. A state at a charge of +1 isn't counted, since some of the charge is in a band. If it is counted, then by DD-RSH-CAM's own states, at +1, 0, −1 and −2, (+1/0) lies 0.13 eV above the valence-band top. The energy of so spread a hole depends on the cell. At its one k-point, the perfect crystal's highest filled level lies 0.10 eV below the valence-band top, and the hole gains up to 0.19 eV by exchange with itself.", "The remaining notes are on the crystal's structure and ground state.", "The crystal lies 6 meV per atom above another structure of this formula, a measured one (COD 1509346) in space group Pbca."], "on_the_method": {"known_error": "This sort of defect wasn't checked systematically, but donors' levels deeper than 0.1 eV were 0.4 eV from measured ones on average, and anion vacancies' 0.2 eV."}}, "run_times": {"this_property": ["Our DFT code, r²SCAN DFPT permittivity and Born charges with their ground state (20 atoms, 75 k-points, 147-point k-mesh for the density and further k-points of its own for the field's response): 2.0 min on 16 vCPUs (AMD EPYC).", "Our DFT code, RPA@r²SCAN dielectric matrix at one q-point with its ground state (20 atoms, 4 k-points, 1,966 empty bands, 150 eV screening cutoff): 2.5 min on 16 vCPUs (AMD EPYC).", "Our DFT code, DD-RSH-CAM single point (20 atoms, 48 k-points): 3.6 min on 16 vCPUs (AMD EPYC).", "Our DFT code, DD-RSH-CAM's screened stand-in single point with band energies (20 atoms, 48 k-points, bands at 2 k-points): 3.0 min on 32 vCPUs (AMD EPYC).", "Our DFT code, r²SCAN single point, 2 runs (20 atoms): 14 s (32 k-points) and 25 s (108 k-points) on 4 vCPUs (AMD EPYC).", "Our DFT code, r²SCAN single point with band energies, 3 runs (20 atoms, 75 k-points): from 13 s (bands at 33 k-points) to 18 s (bands at 54 k-points) on 16 vCPUs (AMD EPYC), summing to 44 s.", "Our DFT code, HSE06 single point with band energies (20 atoms, 48 k-points, bands at 2 k-points): 2.4 min on 32 vCPUs (AMD EPYC).", "Our DFT code, r²SCAN single point with band energies (20 atoms, 48 k-points, bands at 4 k-points): 22 s on 4 vCPUs (AMD EPYC).", "Our DFT code, r²SCAN DFPT Γ-point phonons, permittivity and Born charges with their ground state (20 atoms, 75 k-points, 147-point k-mesh for the density and further k-points of its own for the field's response): 2.8 min on 16 vCPUs (AMD EPYC).", "pydefect, finite-size charge corrections, 30 runs: 2 to 4 s each on 4 vCPUs, summing to 75 s.", "Its runs, timed or not, include those on the perfect crystal, and the semilocal search for the defect's structures."]}}